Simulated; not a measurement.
{"formula": "ZnIr2Se4", "space_group": "Fd-3m", "property": "effective masses", "method": {"name": "r²SCAN without spin–orbit coupling or phonons, as the bare bands' conductivity masses, averaged over each edge's carriers at 300 K", "program": "The DFT code and BoltzTraP2 26.3.1"}, "notes": ["The distance to the next band is the least at one k-point, among the states within 0.1 eV of the edge.", "Spin–orbit coupling on its heavy atoms can change the masses markedly.", "Coordinates of k are in the reciprocal axes of the conventional cell."], "caution": "Some of these results are doubtful; see the notes after them.", "values": {"electron_mass_mₑ": 0.31, "electron_density_of_states_mass_mₑ": 0.96, "effective_density_of_conduction_states_at_300_K_per_cm3": 2.4e+19, "conduction_bottom_at": "near k = (0.89, 0, 0)", "distance_to_the_next_conduction_band_eV": 0.0, "hole_mass_mₑ": 1.7, "hole_density_of_states_mass_mₑ": 9.8, "effective_density_of_valence_states_at_300_K_per_cm3": 7.7e+20, "valence_top_at": "near k = (1, 0.22, 0.22)", "distance_to_the_next_valence_band_eV": 0.0}, "structure": {"origin_choice": 2, "cell": {"a": 10.5}, "sites": [["Zn", "8a", 0.125, 0.125, 0.125], ["Ir", "16d", 0.5, 0.5, 0.5], ["Se", "32e", 0.2632, 0.2632, 0.2632]], "relaxed_in": "r²SCAN", "starting_structure": "a calculated one from the Open Quantum Materials Database"}, "ground_state": {"method": "r²SCAN", "program": "dft", "energy_above_hull_meV_per_atom": 25, "magnetic_order": "none"}, "notes_on_the_results": {"notes": ["The gap of these bands, 0.90 eV, is well under HSE06's with spin–orbit coupling, 1.60, so their edges may be other states than the real ones, or have other shapes.", "The remaining notes are on the crystal's structure and ground state.", "At its size, the gap in r²SCAN is typically 20 to 40% too narrow, by our tests, and can be under half the real one."], "on_the_method": {"known_error": "These bands' gap is far from HSE06's, which our tests don't cover, and a light band's mass can then be off by a factor of two or more."}}, "run_times": {"this_property": ["r²SCAN single point with band energies, 2 runs (14 atoms, 5×5×5 k-mesh): 9 s (bands at 2 k-points) and 12 s (bands at 16 k-points) on 4 vCPUs (AMD EPYC).", "r²SCAN single point with band energies, 5 runs (14 atoms, 5×5×5 k-mesh): from 11 s (bands at 84 k-points) to 31 s (bands at 320 k-points) on 16 vCPUs (AMD EPYC), summing to 96 s.", "BoltzTraP2, band interpolation and Boltzmann transport (14 atoms, 8 bands, 419 irreducible k-points): 12 s on 4 vCPUs (AMD EPYC).", "Together these used 28 vCPU-minutes."]}}